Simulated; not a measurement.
{"formula": "KIn2F7", "space_group": "Immm", "property": "orbital make-up of the electronic states", "method": {"name": "r²SCAN, with Löwdin's projections of the states", "program": "our DFT code", "known_error": "In our tests on 61 crystals, our DFT code and VASP agreed within 0.05 eV on a centre and 1 point on a share nine times in ten, but another choice of orbitals often changes a share by 10 to 60% of itself, and typically moves a centre by 0.1 eV, or by 0.3 for an early metal's d and 0.7 for a metal's p."}, "notes": ["Our DFT code projects the states on free atoms' orbitals, made orthogonal by Löwdin's method, and our own script averages over energy, so counts and shares are approximate.", "A shell's centre is the mean energy of the middle 80% of its filled states, over all its element's atoms, and its marks are the means around their 10% and 90% points. Its count includes its share of the bonds, so a formally empty shell has one too.", "What a shell has below the lowest energy that is counted, as in the 2s bands of N, O and F, is left out, so its count can be short.", "Energies are from the valence-band top, and states are counted down to −12 eV, or −17 for K 3p and In 5s. A shell may have gaps between its marks, so its centre is a mean and needn't be a level. Weight in a distant band can pull a mark far out, and the centre too.", "The shares of the highest filled and the lowest empty state are means over any states that are degenerate with them. Those within 0.3 eV can differ, since a flatter band nearby can outweigh that state.", "The rest of the states lies in shells that aren't named, such as most elements' outer s, or in no orbital, as between the atoms. At the lowest empty state it is so large that the named shells are a poor description. Most metals' empty p shells aren't projected on, so their neighbours' counts and shares take in part of that weight.", "These states are calculated without spin–orbit coupling, which would split In 5p.", "The remaining notes are on the crystal's structure and ground state.", "The gap of a halide in r²SCAN is typically 25 to 35% too narrow, by our tests."], "structure": {"cell": {"a": 6.662, "b": 8.186, "c": 10.788}, "sites": [["K", "2a", 0, 0, 0], ["K", "2d", 0.5, 0, 0.5], ["In", "8l", 0, 0.2465, 0.308], ["F", "4h", 0, 0.2004, 0.5], ["F", "4i", 0, 0, 0.2601], ["F", "4j", 0.5, 0, 0.1666], ["F", "16o", 0.1888, 0.2696, 0.1438]], "relaxed_in": "r²SCAN", "starting_structure": "a measured one from the Crystallography Open Database"}, "values": {"filled_shells": {"K 3p": {"electrons_per_atom": 6.0, "centre_eV": -9.34, "lower_mark_eV": -9.7, "upper_mark_eV": -9.0}, "In 5s": {"electrons_per_atom": 0.4, "centre_eV": -4.4, "lower_mark_eV": -5.2, "upper_mark_eV": -2.8}, "In 5p": {"electrons_per_atom": 0.5, "centre_eV": -2.68, "lower_mark_eV": -4.1, "upper_mark_eV": -1.6}, "F 2p": {"electrons_per_atom": 5.7, "centre_eV": -1.54, "lower_mark_eV": -3.6, "upper_mark_eV": -0.4}}, "shares_within_0.3_eV_of_the_valence_band_top_percent": {"F 2p": 98, "the rest": 1}, "shares_within_0.3_eV_of_the_conduction_band_bottom_percent": {"In 5s": 50, "F 2p": 9, "In 5p": 2, "the rest": 39}, "shares_of_the_highest_filled_state_percent": {"F 2p": 99, "the rest": 1}, "shares_of_the_lowest_empty_state_percent": {"In 5s": 50, "F 2p": 7, "the rest": 42}}, "ground_state": {"method": "r²SCAN", "program": "our DFT code", "energy_above_hull_meV_per_atom": 0, "magnetic_order": "none"}, "notes_on_the_results": {"notes": ["The highest energy at which K 3p holds most of the states is −8.97 eV, and the next band begins 3.40 eV above that.", "The remaining notes are on the crystal's structure and ground state.", "The crystal's relaxation began in space group P2_1/m with 40 atoms in the primitive cell, and ended within 0.03 Å of the higher symmetry of space group Immm."]}, "run_times": {"this_property": ["Our DFT code, r²SCAN single point with density of states (20 atoms, 5×5×5 k-mesh, 10×10×10 k-mesh for the density of states): 32 s on 16 vCPUs (AMD EPYC)."]}}